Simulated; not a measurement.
{"formula": "YSeF", "space_group": "P4/nmm", "property": "elastic stiffness", "method": {"name": "r²SCAN, from the stresses under strains of about 1% with the atoms relaxed, at 0 K", "program": "dft", "known_error": "In our tests of r²SCAN on semiconductors and insulators without moments, the bulk modulus was typically 6% from the measured one (167 crystals), and the shear modulus 4%, mostly too high (57)."}, "notes": ["The constants are the independent ones, in Voigt's notation, with x along a and y in the plane of a and b.", "The first three moduli are a polycrystal's, as Hill's means of Reuss's and Voigt's bounds, and they give the sound speeds and the Debye temperature. The hydrostatic bulk modulus is a single crystal's, in the limit of zero pressure. The minimum conductivity is Cahill's estimate of what vibrations alone would carry in the same solid fully disordered, at high temperature, and isn't the crystal's.", "An elastically stable crystal can still have unstable vibrations.", "The remaining notes are on the crystal's structure and ground state.", "The gap in r²SCAN is typically 20 to 30% too narrow, by our tests."], "caution": "The crystal's structure or ground state is in some doubt; see the notes after the results.", "structure": {"origin_choice": 2, "cell": {"a": 3.874, "c": 7.08}, "sites": [["Y", "2c", 0.25, 0.25, 0.2148], ["Se", "2c", 0.25, 0.25, 0.6452], ["F", "2a", 0.75, 0.25, 0]], "relaxed_in": "r²SCAN", "starting_structure": "a calculated one from the Alexandria database"}, "values": {"bulk_modulus_GPa": 99.2, "shear_modulus_GPa": 52.1, "young_modulus_GPa": 133, "poisson_ratio": 0.28, "elastically_stable": true, "elastic_constants_GPa": {"C11": 168, "C12": 72.1, "C13": 70.6, "C33": 136, "C44": 53.3, "C66": 74.5}, "density_g_per_cm3": 5.84, "hydrostatic_bulk_modulus_GPa": 98.7, "bulk_modulus_bounds_GPa": [98.7, 99.8], "shear_modulus_bounds_GPa": [50.9, 53.4], "universal_anisotropy_index": 0.26, "bulk_over_shear_modulus": 1.9, "young_moduli_along_x_y_z_GPa": [121, 121, 94.6], "linear_compressibilities_along_x_y_z_per_TPa": [2.89, 2.89, 4.34], "longitudinal_sound_speed_km_per_s": 5.38, "transverse_sound_speed_km_per_s": 2.99, "mean_sound_speed_km_per_s": 3.33, "debye_temperature_K": 380, "minimum_lattice_thermal_conductivity_W_per_m_K": 0.93}, "ground_state": {"method": "r²SCAN", "program": "dft", "energy_above_hull_meV_per_atom": 26, "magnetic_order": "none"}, "notes_on_the_results": {"notes": ["The remaining notes are on the crystal's structure and ground state.", "Another structure of this formula, one from the Materials Project in space group P2_1/m, lies 14 meV per atom below the crystal."]}, "run_times": {"this_property": ["r²SCAN relaxation in a fixed cell for the elastic constants, 4 runs (6 atoms, 192 k-points, 4 steps): 14 to 21 s each on 4 vCPUs (Intel Xeon), summing to 71 s."]}}